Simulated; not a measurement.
{"formula": "CuAl3As2Se2", "space_group": "P-4m2", "property": "point defect", "of": {"defect": "interstitial H"}, "method": {"name": "r²SCAN supercell at one k-point, searched from several starting structures in PBEsol, corrected for its size, and set against HSE06's band edges", "program": "VASP 6.6.1, with our DFT code for the band edges and the permittivity, and pydefect 0.10.1 for the correction", "known_error": "Hydrogen's levels were 0.07 eV from measured ones on average in eight semiconductors; formation energies were 0.5 eV off for Schottky and Frenkel pairs, nearly all in halides, and a like calculation of neutral oxygen vacancies was 0.8 eV off."}, "notes": ["Charges from +1 to −1 were calculated, in a supercell of 64 atoms whose images lie 11.2 Å apart. There, at one mean-value k-point, away from Γ, VASP relaxed twelve defect structures with PBEsol, and then, with r²SCAN, the best at each charge that the defect held. A relaxation stops, often at its first step in the second functional, once it is predicted to gain under 4 meV more in the first or 8 meV in the second, and that gain is counted. One that runs out of steps may have up to 50 meV left. The size correction (after Kumagai and Oba) uses a static permittivity of 9.4 to 9.7 by axis.", "H₂ is taken as no richer than at 1000 K and 1 bar, and all else is at 0 K.", "Only its likeliest places were calculated, so a lower one may have been missed. Only the nearest neighbours are listed, so longer bonds may be left out.", "The remaining notes are on the crystal's structure and ground state.", "r²SCAN puts Cu's and Ag's filled d levels too high, so such a compound's gap is typically 0.6 to 1.1 eV too narrow, and can close."], "values": {"host_band_gap_eV": 2.03, "stable_charges": [1, -1], "transition_levels": [{"charges": "+1/-1", "above_valence_band_eV": 0.87, "below_conduction_band_eV": 1.16}], "formation_energy_with_fermi_level_at_valence_band_top_eV": {"+1": 1.07, "-1": 2.82}, "formation_energy_with_fermi_level_in_mid_gap_eV": 1.81, "growth_for_these_energies": {"favours_the_defect": "most", "chemical_potentials_from_elements_at_0_K_eV": {"H": -0.71}, "in_equilibrium_with": ["H₂ gas at 1000 K and 1 bar"]}}, "structure": {"cell": {"a": 3.972, "c": 11.271}, "sites": [["Cu", "1a", 0, 0, 0], ["Al", "1d", 0, 0, 0.5], ["Al", "2f", 0.5, 0.5, 0.2469], ["As", "2g", 0, 0.5, 0.3728], ["Se", "2g", 0, 0.5, 0.8779]], "relaxed_in": "r²SCAN", "starting_structure": "a calculated one, made by putting other elements into a structure from the Materials Project or the Crystallography Open Database and relaxing it with the learned potential PET-OMat"}, "ground_state": {"method": "r²SCAN", "program": "our DFT code", "energy_above_hull_meV_per_atom": 10, "magnetic_order": "none"}, "notes_on_the_results": {"notes": ["Aligned by the mean electrostatic potential, HSE06's valence-band top lies 0.62 eV below r²SCAN's, and its conduction-band bottom 0.02 eV above r²SCAN's, whose gap is 1.39 eV with the supercell's settings. Unless it is said below, a deep level stays put while those edges move, so its depth changes by that edge's shift.", "The level (+1/−1) takes more than one electron at once (negative U), and there the charge 0 lies 0.73 eV higher by a hydrogen-like estimate.", "At a charge of +1, it has 1 Se at 1.56 Å and 1 Cu at 1.76 Å. At a charge of −1, it has 2 Al at 1.91 Å."]}, "run_times": {"this_property": ["Our DFT code, r²SCAN single point (8 atoms, 50 k-points): 8 s on 4 vCPUs (AMD EPYC).", "Our DFT code, HSE06 single point with band energies (8 atoms, 147 k-points, bands at 3 k-points): 88 s on 16 vCPUs (AMD EPYC).", "Our DFT code, r²SCAN single point with band energies (8 atoms, 150 k-points, bands at 4 k-points): 13 s on 4 vCPUs (AMD EPYC).", "Our DFT code, r²SCAN DFPT Γ-point phonons, permittivity and Born charges with their ground state (8 atoms, 128 k-points, further k-points of its own for the field's response): 41 s on 16 vCPUs (AMD EPYC).", "pydefect, finite-size charge corrections, 12 runs: 2 to 3 s each on 4 vCPUs (AMD EPYC), summing to 27 s.", "Its runs, timed or not, include those on the perfect crystal, and any on an element, but not those behind its hull of competing phases."]}}